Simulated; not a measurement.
{"material": "amorphous HfSiO₄", "defect": "interstitial Na", "method": "These results are calculated by density functional theory, in the hybrid HSE06 unless a key names another functional. The film is modelled by 6 periodic cells, with no surface, which were chosen from 8 for a low energy, a wide gap and few dangling bonds. First the learned potential PET-MAD-S 1.6 quenched them from the melt at about 70 K/ps, with springs to keep hot anions from pairing. r²SCAN then aged each by keeping whichever of over 100 local disturbances lowered it, and r²SCAN+rVV10 relaxed it to zero stress. Plain r²SCAN then relaxed its atoms once more. Each site is a random hollow of a cell. The film only relaxes about the defect, and isn't melted or annealed with it, so an impurity that was there during growth may be bonded otherwise. The search can move the defect by a bond or more, and to another place at each charge. Our plane-wave PAW DFT code relaxed each charge at fixed volume and spin, first in r²SCAN (500 eV) from distorted starts and from the neighbouring charges' structures, and then in HSE06 (450 eV) from the best of those, at Γ. Spin–orbit coupling and zero-point motion are left out. Charged cells have Kumagai and Oba's correction, and vertical levels that of Gake et al., both in our own code, with the film's dielectric constants from perturbation theory in r²SCAN, at Γ in one to three of its cells.", "known_error": "In our tests, mostly on vacancies, H and main-group guests in oxides and nitrides, a site's thermodynamic level in HSE06 moved by 0.05 eV in VASP at the same structures (root mean square), by 0.2 in a cell four times as large, and by 0.2 with 60% more starts, which moved a mean of six sites by 0.1. Most hardly moved, and a few by 1 eV or more. Those starts moved HSE06's vertical levels by 0.4 eV, and formation energies in both HSE06 and r²SCAN by 0.2, apart from two sites in Si₃N₄. Where we compared them, HSE06's gaps of such cells lay from about 1.5 eV under measured ones (SiO₂ and AlN) to about 1 over (Nb₂O₅), so whether a level near an edge is in a real film's gap isn't settled.", "check_against_measurements": "In HSE06, eleven vertical levels in amorphous oxides were 0.9 eV from measured absorption, photoemission and detrapping energies (root mean square), which misses our bar of 0.6, though an absorption also has the attraction that these leave out. The error in a change was 1.2 eV, against 2.1 for predicting none. HSE06's thermodynamic levels in two silicate glasses failed against redox potentials in melts: under 80% of pairs were in order, and changes were worse than predicting none. A melt compensates each charge and these cells don't, and the errors follow the defect's charge, by about 1 eV for each unit.", "definitions": "A level is the Fermi level at which two relaxed charges are equal in energy, whatever barrier lies between them. A vertical level keeps the atoms of its first charge, and has no attraction between electron and hole. Each method's edges are its own highest filled and lowest empty levels of the same cell with nothing added. They can be tail states, and they and the film's own traps can lie on the miscoordinated atoms that a fast quench leaves. U is the level at which a charge gains an electron less that at which it loses one. It is given only at sites where every carrier is on or beside the defect, and the spin on the Na changes in both steps with no bond between anions made or broken, so its mean needn't be the difference of the mean levels. A carrier counts as spread if under about half of it lies in a sphere of 15 atoms' volume. So small a cell can't hold a shallow, hydrogen-like state. A state with no unpaired electron is spin-restricted. Each method has its own state of each charge, which is the lowest that it found, except that one with a spread carrier has to be 0.7 eV lower to count, and one with a carrier trapped elsewhere 0.5 eV. Charges that weren't tried can be lower, as the film itself can trap further carriers. A bond is any contact within 0.45 Å of the covalent radii's sum that no third atom bridges at over 80°. Formation energies have the Fermi level at the method's own valence edge, and exchange atoms with bcc Na. They leave out what the glass itself gained, where undoing the defect shows a gain. If the Na held all the change, its formal valence would be the charge. An atom's spin or share is that in its Voronoi cell.", "charges_tried": ["+1", "0"], "site": "2 of 6", "place_angstrom": [4.11, 7.84, 10.89], "the_host_cells_atoms_by_number_of_bonds_in_r2scan": {"Hf": {"5": 3, "6": 8, "7": 5, "8": 2}, "O": {"2": 35, "3": 32, "4": 5}, "Si": {"4": 18}}, "structure_before_relaxing_made_from_the_r2scan_host": {"lattice_angstrom": [[11.216, -0.168, -0.146], [-0.168, 11.274, -0.493], [-0.139, -0.49, 11.715]], "positions_angstrom": {"Hf1": [1.93, 1.25, 8.39], "Hf2": [2.91, 9.06, 1.54], "Hf3": [10.09, 8.39, 4.92], "Hf4": [0.16, 4.84, 1.02], "Hf5": [9.53, 5.81, 10.0], "Hf6": [2.87, 10.13, 9.76], "Hf7": [6.29, 4.38, 2.33], "Hf8": [3.73, 6.86, 9.02], "Hf9": [10.75, 9.46, 1.72], "Hf10": [5.75, 0.67, 1.84], "Hf11": [1.45, 8.65, 7.02], "Hf12": [9.83, 2.53, 3.53], "Hf13": [9.43, 9.12, 8.58], "Hf14": [6.83, 5.53, 8.17], "Hf15": [1.08, 7.36, 10.75], "Hf16": [6.08, 7.21, 0.32], "Hf17": [0.97, 0.13, 5.03], "Hf18": [6.47, 8.53, 9.3], "O19": [9.74, 5.62, 2.14], "O20": [7.27, 0.01, 6.18], "O21": [1.06, 9.47, 5.3], "O22": [1.35, 10.7, 2.19], "O23": [5.61, 6.73, 10.04], "O24": [9.31, 8.12, 2.23], "O25": [11.22, 6.27, -0.28], "O26": [7.49, 9.39, 7.6], "O27": [4.58, 8.04, 1.12], "O28": [2.6, 1.83, 1.89], "O29": [9.45, 2.21, 8.17], "O30": [4.78, 4.81, 3.42], "O31": [7.71, 4.03, 3.76], "O32": [6.89, 4.81, 6.34], "O33": [3.09, 2.79, 7.92], "O34": [0.94, 1.02, 6.74], "O35": [7.64, 3.45, 0.33], "O36": [2.51, 5.75, 4.5], "O37": [10.19, -0.3, 8.95], "O38": [7.93, 9.89, 9.94], "O39": [8.47, 1.25, 4.09], "O40": [7.17, 4.47, 9.86], "O41": [9.7, 3.88, 11.03], "O42": [3.83, 0.64, 9.33], "O43": [7.16, 6.43, 2.04], "O44": [5.62, 9.14, 5.75], "O45": [0.48, 1.97, 9.48], "O46": [6.55, 2.37, 5.43], "O47": [9.89, 2.95, 1.48], "O48": [4.76, 4.96, 8.35], "O49": [11.25, 4.01, 7.08], "O50": [0.69, 6.78, 6.68], "O51": [2.0, 0.77, -0.49], "O52": [8.05, 7.11, 8.97], "O53": [5.71, 2.35, 10.27], "O54": [11.26, 1.35, 3.76], "O55": [1.95, -0.84, 8.53], "O56": [7.51, 0.28, 1.08], "O57": [3.42, 7.96, 6.87], "O58": [9.55, 10.2, 0.39], "O59": [0.28, 7.05, 3.86], "O60": [8.51, 6.8, -0.02], "O61": [8.97, 4.82, 8.13], "O62": [2.76, 0.8, 4.42], "O63": [4.92, 6.66, 5.15], "O64": [4.0, 4.26, 5.93], "O65": [10.4, 7.92, 9.88], "O66": [4.52, 8.95, 9.31], "O67": [2.79, 6.28, 10.58], "O68": [2.41, 8.95, 11.32], "O69": [0.91, 8.43, 1.08], "O70": [9.02, 3.35, 5.86], "O71": [3.8, 10.9, 1.83], "O72": [0.2, 5.91, 9.16], "O73": [5.77, 7.29, 7.58], "O74": [6.1, 0.27, 3.76], "O75": [1.98, 8.13, 9.0], "O76": [10.45, 9.96, 3.64], "O77": [1.57, 5.7, 2.08], "O78": [9.32, 1.36, 10.7], "O79": [4.89, 0.57, -0.14], "O80": [2.42, 5.34, 7.86], "O81": [9.3, 6.49, 4.73], "O82": [10.82, 4.25, 3.93], "O83": [3.54, 2.85, -0.38], "O84": [6.97, 9.04, -0.13], "O85": [8.25, 8.99, 5.14], "O86": [5.72, 2.57, 1.97], "O87": [-0.79, 8.85, 7.06], "O88": [5.74, 5.06, 0.31], "O89": [2.63, 7.98, 3.17], "O90": [1.11, 3.29, 0.37], "Si91": [7.08, 0.92, 4.85], "Si92": [2.23, 2.15, 0.32], "Si93": [10.29, 5.73, 3.76], "Si94": [9.19, 3.06, 0.0], "Si95": [7.47, 3.69, 5.36], "Si96": [4.91, 7.8, 6.26], "Si97": [8.21, -0.95, 0.35], "Si98": [8.7, 6.79, 1.59], "Si99": [3.6, 4.21, 7.48], "Si100": [6.42, 3.61, 10.97], "Si101": [4.05, 5.35, 4.75], "Si102": [7.13, 9.71, 6.02], "Si103": [10.17, 1.27, 9.29], "Si104": [1.81, 6.64, 3.36], "Si105": [4.61, 1.87, -1.09], "Si106": [2.7, 0.56, 2.85], "Si107": [0.77, 5.55, 7.69], "Si108": [9.69, 3.58, 7.34], "Na109": [4.11, 7.84, 10.89]}}, "gap_in_hse06_ev": 6.01, "gap_in_r2scan_ev": 4.84, "levels": [{"charges": "+1/0", "above_valence_edge_in_hse06_ev": 5.26, "below_conduction_edge_in_hse06_ev": 0.75, "above_valence_edge_in_r2scan_ev": 4.37, "notes_on_hse06": ["Here a carrier lies mainly on the film's atoms beyond the defect's first neighbours at charge 0, in a trap that the film has anyway or that the defect made."]}], "states_in_hse06": [{"charge": "+1", "unpaired_electrons": 0, "lowest_of_the_charges_tried_at_fermi_levels": "below 5.26 eV", "formation_energy_in_r2scan_ev": -2.56, "correction_included_in_hse06_ev": 0.25, "bonds_of_the_added_Na": "O at 2.18, O at 2.22, O at 2.22, O at 2.26, O at 2.37, O at 2.43 Å", "unpaired_electrons_tried_in_either_method": [0], "starts": {"HSE06": 1, "r²SCAN": 7}, "largest_force_ev_per_angstrom": 0.044, "relaxed_positions_of_atoms_that_moved_over_0.15_angstrom": {"Hf6": [2.72, 10.11, 9.68], "Hf7": [6.3, 4.52, 2.43], "Hf10": [5.77, 0.83, 1.99], "O35": [7.62, 3.29, 0.21], "O53": [5.58, 2.43, 10.21], "O56": [7.39, 0.14, 1.14], "O74": [6.02, 0.38, 3.89], "O79": [4.95, 0.74, -0.02], "O86": [5.8, 2.71, 2.06], "O90": [1.02, 3.19, 0.44], "Na109": [4.81, 9.39, 11.57]}}, {"charge": "0", "unpaired_electrons": 1, "carriers": "some trapped elsewhere in the film", "lowest_of_the_charges_tried_at_fermi_levels": "above 5.26 eV", "formation_energy_in_r2scan_ev": 1.8, "bonds_of_the_added_Na": "O at 2.19, O at 2.20, O at 2.24, O at 2.29, O at 2.33, O at 2.34 Å", "atoms_with_most_spin": [{"atom": "Hf2", "spin": 0.41, "from_the_added_atom_angstrom": 2.9, "bonds": "O at 1.96, O at 2.08, O at 2.11, O at 2.12, O at 2.25, O at 2.35 Å"}, {"atom": "Hf15", "spin": 0.22, "from_the_added_atom_angstrom": 4.1, "bonds": "O at 2.02, O at 2.05, O at 2.15, O at 2.15, O at 2.17, O at 2.29, O at 2.38 Å"}], "unpaired_electrons_tried_in_either_method": [1], "starts": {"HSE06": 2, "r²SCAN": 14}, "largest_force_ev_per_angstrom": 0.025, "relaxed_positions_of_atoms_that_moved_over_0.15_angstrom": {"Hf2": [2.75, 8.85, 1.58], "Hf6": [2.74, 10.1, 9.69], "Hf10": [5.69, 0.81, 1.97], "Hf15": [1.23, 7.31, 10.83], "O28": [2.69, 1.72, 1.84], "O35": [7.62, 3.33, 0.26], "O36": [2.46, 5.64, 4.62], "O56": [7.33, 0.14, 1.14], "O67": [2.91, 6.24, 10.5], "O69": [0.74, 8.47, 1.09], "O74": [6.01, 0.41, 3.88], "O77": [1.51, 5.57, 2.19], "O89": [2.64, 7.82, 3.25], "Si104": [1.77, 6.51, 3.46], "Na109": [4.74, 9.33, 11.62]}}]}